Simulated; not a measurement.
{"formula": "Mg3WO6", "space_group": "P2_1/c", "property": "infrared spectrum", "method": {"name": "r²SCAN, from the harmonic vibrations at Γ and the Born charges", "program": "dft", "known_error": "In our tests of r²SCAN on 200 measured infrared and Raman lines of 41 crystals, half of the frequencies were within 1.6% and nine in ten within 7%, soft ones worst, but no intensity was compared with a measurement."}, "notes": ["By symmetry, the optical modes are 12Ag + 12Bg, seen in Raman spectra alone; and 17Au + 16Bu, seen in infrared spectra alone.", "Only a few kinds of bond are examined in naming a mode's motion, so it may also stretch others.", "The lines are at their harmonic, transverse frequencies, and a negative one is imaginary. Stability away from Γ wasn't calculated. Intensities are areas, averaged over directions and for a mole of the formula as it's written. A relative one has the largest as 100, and is null where symmetry forbids the line. Brackets give the direction of the field that is absorbed. Only the main shares of the kinetic energy are given.", "The values leave out spin–orbit coupling.", "The remaining notes are on the crystal's structure and ground state.", "In a wide-gap oxide of Ti, V, Nb, Ta, Mo or W, the gap in r²SCAN is typically 0 to 15% below the measured edge of absorption, by our tests."], "caution": "Some of these results are doubtful; see the notes after them.", "structure": {"cell": {"a": 5.095, "b": 5.3, "c": 9.093, "beta": 123.81}, "sites": [["Mg", "2a", 0, 0, 0], ["Mg", "4e", 0.2287, 0.0527, 0.7363], ["W", "2d", 0.5, 0, 0.5], ["O", "4e", 0.1316, 0.1764, 0.4456], ["O", "4e", 0.2507, 0.6978, 0.4172], ["O", "4e", 0.3925, 0.074, 0.2636]], "relaxed_in": "r²SCAN", "starting_structure": "a calculated one from the Materials Project"}, "values": {"infrared_active_lines": 33, "strongest_line_cm-1": null, "as_calculated_for_the_unstable_structure": {"strongest_line_cm-1": 599, "its_intensity_km_per_mol": 967, "total_intensity_km_per_mol": 10028, "highest_polar_longitudinal_frequency_cm-1": 824, "lines": [{"frequency_cm-1": -64, "symmetry": "Bu (⊥ b)", "relative_intensity": 59, "raman_active": false, "kinetic_energy": "O 53%, Mg 24%, W 23%"}, {"frequency_cm-1": 74, "symmetry": "Au (∥ b)", "relative_intensity": 2, "raman_active": false, "kinetic_energy": "W 59%, O 22%, Mg 19%"}, {"frequency_cm-1": 126, "symmetry": "Bu (⊥ b)", "relative_intensity": 42, "raman_active": false, "kinetic_energy": "W 45%, Mg 34%, O 21%"}, {"frequency_cm-1": 128, "symmetry": "Ag", "relative_intensity": null, "raman_active": true, "kinetic_energy": "Mg 53%, O 47%"}, {"frequency_cm-1": 133, "symmetry": "Au (∥ b)", "relative_intensity": 0, "raman_active": false, "kinetic_energy": "W 46%, O 44%"}, {"frequency_cm-1": 153, "symmetry": "Au (∥ b)", "relative_intensity": 0, "raman_active": false, "kinetic_energy": "O 37%, W 35%, Mg 28%"}, {"frequency_cm-1": 162, "symmetry": "Ag", "relative_intensity": null, "raman_active": true, "kinetic_energy": "O 61%, Mg 39%"}, {"frequency_cm-1": 191, "symmetry": "Bg", "relative_intensity": null, "raman_active": true, "kinetic_energy": "O 59%, Mg 41%"}, {"frequency_cm-1": 194, "symmetry": "Au (∥ b)", "relative_intensity": 15, "raman_active": false, "kinetic_energy": "Mg 58%, O 26%, W 16%"}, {"frequency_cm-1": 200, "symmetry": "Bu (⊥ b)", "relative_intensity": 29, "raman_active": false, "kinetic_energy": "Mg 53%, W 25%, O 22%"}, {"frequency_cm-1": 203, "symmetry": "Au (∥ b)", "relative_intensity": 16, "raman_active": false, "kinetic_energy": "Mg 60%, O 33%"}, {"frequency_cm-1": 229, "symmetry": "Bu (⊥ b)", "relative_intensity": 41, "raman_active": false, "kinetic_energy": "Mg 48%, O 43%"}, {"frequency_cm-1": 245, "symmetry": "Ag", "relative_intensity": null, "raman_active": true, "kinetic_energy": "Mg 72%, O 28%"}, {"frequency_cm-1": 246, "symmetry": "Au (∥ b)", "relative_intensity": 7, "raman_active": false, "kinetic_energy": "Mg 52%, O 25%, W 23%"}, {"frequency_cm-1": 250, "symmetry": "Bg", "relative_intensity": null, "raman_active": true, "kinetic_energy": "Mg 78%, O 22%"}, {"frequency_cm-1": 257, "symmetry": "Bu (⊥ b)", "relative_intensity": 83, "raman_active": false, "kinetic_energy": "Mg 67%, O 29%", "motion": "stretches Mg–O"}, {"frequency_cm-1": 269, "symmetry": "Au (∥ b)", "relative_intensity": 0, "raman_active": false, "kinetic_energy": "Mg 72%, O 25%"}, {"frequency_cm-1": 271, "symmetry": "Bu (⊥ b)", "relative_intensity": 52, "raman_active": false, "kinetic_energy": "Mg 36%, O 34%, W 30%"}, {"frequency_cm-1": 273, "symmetry": "Bg", "relative_intensity": null, "raman_active": true, "kinetic_energy": "O 70%, Mg 30%"}, {"frequency_cm-1": 294, "symmetry": "Bg", "relative_intensity": null, "raman_active": true, "kinetic_energy": "O 77%, Mg 23%"}, {"frequency_cm-1": 301, "symmetry": "Au (∥ b)", "relative_intensity": 6, "raman_active": false, "kinetic_energy": "O 63%, Mg 23%"}, {"frequency_cm-1": 308, "symmetry": "Bu (⊥ b)", "relative_intensity": 26, "raman_active": false, "kinetic_energy": "Mg 50%, O 32%, W 19%"}, {"frequency_cm-1": 321, "symmetry": "Ag", "relative_intensity": null, "raman_active": true, "kinetic_energy": "O 70%, Mg 30%", "motion": "stretches Mg–O"}, {"frequency_cm-1": 332, "symmetry": "Au (∥ b)", "relative_intensity": 64, "raman_active": false, "kinetic_energy": "O 56%, Mg 36%", "motion": "stretches Mg–O"}, {"frequency_cm-1": 337, "symmetry": "Bg", "relative_intensity": null, "raman_active": true, "kinetic_energy": "Mg 66%, O 34%"}, {"frequency_cm-1": 341, "symmetry": "Bu (⊥ b)", "relative_intensity": 5, "raman_active": false, "kinetic_energy": "Mg 69%, O 22%", "motion": "stretches Mg–O"}, {"frequency_cm-1": 347, "symmetry": "Bg", "relative_intensity": null, "raman_active": true, "kinetic_energy": "O 63%, Mg 37%", "motion": "stretches Mg–O"}, {"frequency_cm-1": 351, "symmetry": "Au (∥ b)", "relative_intensity": 13, "raman_active": false, "kinetic_energy": "O 60%, Mg 39%", "motion": "stretches Mg–O"}, {"frequency_cm-1": 353, "symmetry": "Ag", "relative_intensity": null, "raman_active": true, "kinetic_energy": "Mg 63%, O 37%"}, {"frequency_cm-1": 367, "symmetry": "Bu (⊥ b)", "relative_intensity": 9, "raman_active": false, "kinetic_energy": "O 68%, Mg 26%"}, {"frequency_cm-1": 379, "symmetry": "Ag", "relative_intensity": null, "raman_active": true, "kinetic_energy": "O 67%, Mg 33%"}, {"frequency_cm-1": 381, "symmetry": "Au (∥ b)", "relative_intensity": 6, "raman_active": false, "kinetic_energy": "Mg 77%, O 15%", "motion": "stretches Mg–O"}, {"frequency_cm-1": 405, "symmetry": "Bu (⊥ b)", "relative_intensity": 55, "raman_active": false, "kinetic_energy": "O 66%, Mg 30%", "motion": "stretches Mg–O"}, {"frequency_cm-1": 420, "symmetry": "Au (∥ b)", "relative_intensity": 75, "raman_active": false, "kinetic_energy": "O 63%, Mg 35%", "motion": "stretches Mg–O"}, {"frequency_cm-1": 423, "symmetry": "Bu (⊥ b)", "relative_intensity": 83, "raman_active": false, "kinetic_energy": "Mg 50%, O 47%", "motion": "stretches Mg–O"}, {"frequency_cm-1": 460, "symmetry": "Au (∥ b)", "relative_intensity": 25, "raman_active": false, "kinetic_energy": "O 54%, Mg 37%", "motion": "stretches Mg–O"}, {"frequency_cm-1": 462, "symmetry": "Ag", "relative_intensity": null, "raman_active": true, "kinetic_energy": "O 94%", "motion": "stretches Mg–O"}, {"frequency_cm-1": 465, "symmetry": "Bu (⊥ b)", "relative_intensity": 19, "raman_active": false, "kinetic_energy": "Mg 49%, O 48%", "motion": "stretches Mg–O"}, {"frequency_cm-1": 468, "symmetry": "Bg", "relative_intensity": null, "raman_active": true, "kinetic_energy": "O 90%"}, {"frequency_cm-1": 484, "symmetry": "Ag", "relative_intensity": null, "raman_active": true, "kinetic_energy": "O 97%", "motion": "stretches Mg–O"}, {"frequency_cm-1": 493, "symmetry": "Bu (⊥ b)", "relative_intensity": 8, "raman_active": false, "kinetic_energy": "O 82%, Mg 15%", "motion": "stretches Mg–O"}, {"frequency_cm-1": 513, "symmetry": "Au (∥ b)", "relative_intensity": 4, "raman_active": false, "kinetic_energy": "O 77%, Mg 21%", "motion": "stretches Mg–O"}, {"frequency_cm-1": 518, "symmetry": "Ag", "relative_intensity": null, "raman_active": true, "kinetic_energy": "O 99%", "motion": "stretches Mg–O"}, {"frequency_cm-1": 526, "symmetry": "Bg", "relative_intensity": null, "raman_active": true, "kinetic_energy": "O 94%", "motion": "stretches Mg–O"}, {"frequency_cm-1": 532, "symmetry": "Bg", "relative_intensity": null, "raman_active": true, "kinetic_energy": "O 97%", "motion": "stretches Mg–O"}, {"frequency_cm-1": 579, "symmetry": "Bu (⊥ b)", "relative_intensity": 74, "raman_active": false, "kinetic_energy": "O 97%", "motion": "stretches W–O"}, {"frequency_cm-1": 599, "symmetry": "Au (∥ b)", "relative_intensity": 100, "raman_active": false, "kinetic_energy": "O 93%", "motion": "stretches W–O"}, {"frequency_cm-1": 607, "symmetry": "Ag", "relative_intensity": null, "raman_active": true, "kinetic_energy": "O 100%", "motion": "stretches W–O"}, {"frequency_cm-1": 628, "symmetry": "Bu (⊥ b)", "relative_intensity": 25, "raman_active": false, "kinetic_energy": "O 92%", "motion": "stretches W–O"}, {"frequency_cm-1": 638, "symmetry": "Ag", "relative_intensity": null, "raman_active": true, "kinetic_energy": "O 99%", "motion": "stretches W–O"}, {"frequency_cm-1": 645, "symmetry": "Au (∥ b)", "relative_intensity": 13, "raman_active": false, "kinetic_energy": "O 88%", "motion": "stretches W–O"}, {"frequency_cm-1": 651, "symmetry": "Bg", "relative_intensity": null, "raman_active": true, "kinetic_energy": "O 99%", "motion": "stretches W–O"}, {"frequency_cm-1": 675, "symmetry": "Bu (⊥ b)", "relative_intensity": 80, "raman_active": false, "kinetic_energy": "O 92%", "motion": "stretches W–O and Mg–O"}, {"frequency_cm-1": 692, "symmetry": "Au (∥ b)", "relative_intensity": 0, "raman_active": false, "kinetic_energy": "O 92%", "motion": "stretches W–O"}, {"frequency_cm-1": 718, "symmetry": "Bg", "relative_intensity": null, "raman_active": true, "kinetic_energy": "O 94%", "motion": "stretches W–O and Mg–O"}, {"frequency_cm-1": 833, "symmetry": "Bg", "relative_intensity": null, "raman_active": true, "kinetic_energy": "O 99%", "motion": "stretches W–O"}, {"frequency_cm-1": 834, "symmetry": "Ag", "relative_intensity": null, "raman_active": true, "kinetic_energy": "O 100%", "motion": "stretches W–O"}]}}, "ground_state": {"method": "r²SCAN", "program": "dft", "energy_above_hull_meV_per_atom": 62, "magnetic_order": "none"}, "notes_on_the_results": {"notes": ["The second strongest line, at 423 cm⁻¹, is 83% as strong as the strongest, so a small error could make them change places. No line or strength counts as a value, since the structure is unstable.", "The Born charges, as means over directions and each element's atoms, are 2.33 for Mg, 7.02 for W and −2.33 for O. A line's dipole needn't follow from the mean Born charges, since their principal values run from −3.98 to −1.46 for O.", "An imaginary frequency means that in r²SCAN the crystal would distort along that vibration. Moving the atoms along the vibration at 64i cm⁻¹ would lower the space group to Pc.", "The remaining notes are on the crystal's structure and ground state.", "Another structure of this formula, one from Alexandria in space group R-3, lies 29 meV per atom below the crystal."]}, "run_times": {"this_property": ["r²SCAN DFPT Γ-point phonons, permittivity and Born charges with their ground state (20 atoms, 54 k-points, further k-points of its own for the field's response): 45 s on 16 vCPUs (AMD EPYC)."]}}